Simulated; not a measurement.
{"formula": "HfOS", "space_group": "P4/nmm", "property": "electric field gradients and quadrupole couplings", "method": {"name": "r²SCAN", "program": "dft", "known_error": "In our tests on 74 crystals, 83 quadrupole couplings of various elements lay typically 10% from the measured ones, and within 25% four times in five, though small ones can be far off."}, "notes": ["The gradients are for atoms at rest. Vzz is the tensor's principal value of largest size. A coupling is the size of eQVzz/h, for the isotope's tabulated quadrupole moment Q (Stone, IAEA, INDC(NDS)-0833, 2021).", "Spin–orbit coupling is left out, which can move the gradients at and beside Hf. In our tests it moved some heavy elements' by next to nothing, and Bi's in Bi₂Se₃ by over half.", "The remaining notes are on the crystal's structure and ground state.", "The gap in r²SCAN is typically 20 to 30% too narrow, by our tests.", "With spin–orbit coupling a gap in r²SCAN is usually too narrow, so it needn't be nearer the real one than the gap without."], "structure": {"origin_choice": 2, "cell": {"a": 3.568, "c": 6.355}, "sites": [["Hf", "2c", 0.25, 0.25, 0.1962], ["O", "2a", 0.75, 0.25, 0], ["S", "2c", 0.25, 0.25, 0.6291]], "relaxed_in": "r²SCAN", "starting_structure": "a calculated one from the Materials Project"}, "values": {"sites": {"Hf": {"Vzz_1e21_V_per_m2": -1.07, "asymmetry": 0.0, "isotope": "177Hf", "quadrupole_coupling_size_MHz": 87.3, "highest_NQR_line_MHz": 18.7}, "O": {"Vzz_1e21_V_per_m2": 2.11, "asymmetry": 0.0, "Vzz_axis": "along c", "isotope": "17O", "quadrupole_coupling_size_MHz": 1.31, "highest_NQR_line_MHz": 0.392}, "S": {"Vzz_1e21_V_per_m2": -0.89, "asymmetry": 0.0, "isotope": "33S", "quadrupole_coupling_size_MHz": 1.49, "highest_NQR_line_MHz": 0.747}}}, "ground_state": {"method": "r²SCAN", "program": "dft", "energy_above_hull_meV_per_atom": 56, "magnetic_order": "none"}, "notes_on_the_results": {"notes": ["By Löwdin's projections, O's p orbital along the axis of Vzz holds 1.63 electrons, and the two across it 1.67 each on average. These counts move charge from anions to cations, so they compare only between sites with like neighbours, and to about 0.03 electron. In our tests an imbalance of under 0.2 electron followed the gradient poorly.", "The remaining notes are on the crystal's structure and ground state.", "The crystal lies 56 meV per atom above another structure of this formula, one from the Materials Project in space group P2_13."]}, "run_times": {"this_property": ["r²SCAN single point with electric field gradients (6 atoms, 486 k-points): 6 s on 4 vCPUs (AMD EPYC).", "r²SCAN single point (6 atoms, 486 k-points): 8 s on 4 vCPUs (AMD EPYC).", "Together these used 56 vCPU-seconds."]}}